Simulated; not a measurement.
{"formula": "Ba3PN", "space_group": "Pmc2_1", "property": "band gap under pressure", "method": {"name": "r²SCAN+rVV10, from cells of slightly less and more volume with the shape and atoms relaxed, at 0 K", "program": "our DFT code", "known_error": "In our tests of r²SCAN on nine mostly stiff crystals without moments, the gap's dE/d ln V was on average 1.0 eV from the measured one and its dE/dP 7 meV per GPa, though a soft crystal's error per GPa can be many times that."}, "notes": ["The remaining notes are on the crystal's structure and ground state.", "The gap in r²SCAN+rVV10 is typically 20 to 30% too narrow, by our tests."], "caution": "Some of these results are doubtful; see the notes after them.", "structure": {"cell": {"a": 5.179, "b": 7.78, "c": 7.654}, "sites": [["Ba", "2a", 0, 0.0741, 0], ["Ba", "2a", 0, 0.4216, 0.396], ["Ba", "2b", 0.5, 0.2279, 0.6892], ["P", "2b", 0.5, 0.1958, 0.2494], ["N", "2a", 0, 0.2879, 0.7473]], "relaxed_in": "r²SCAN+rVV10", "starting_structure": "a calculated one from the Alexandria database"}, "values": {"gap_slope_with_pressure_meV_per_GPa": -172, "gap_slope_with_log_volume_eV": 4.57, "least_direct_gap_slope_with_log_volume_eV": null, "hydrostatic_bulk_modulus_GPa": 26.6}, "ground_state": {"method": "r²SCAN+rVV10", "program": "our DFT code", "energy_above_hull_meV_per_atom": 40, "band_gap_eV": 1.1, "magnetic_order": "none"}, "repeats": [{"of": "a calculation under pressure", "report": ["Where the record gives no value, any figure that this repeat has for it isn't a value either.", "This is VASP's calculation of the response to pressure, in r²SCAN+rVV10, after the crystal was relaxed again.", "Under pressure: with 2% less and more volume (steps of 0.02 in ln V), and the shape and atoms relaxed, the pressure changes by +0.54 and −0.51 GPa, which is a bulk modulus of 26.3 GPa.", "The r²SCAN+rVV10 gap changes by −95 meV when squeezed and by +91 meV when stretched, so dE/d ln V is 4.65 eV and dE/dP is −176.9 meV per GPa.", "The least direct gap changes by −126 meV when squeezed and by +56 meV when stretched. Those make no single slope. The squeezed side alone gives a dE/d ln V of 6.29 eV and the stretched side 2.81, and neither counts as a result.", "To allow for noise, this repeat takes a kink 1.5 times as large as a first run would. It may leave a strained cell's shape less fully relaxed, and doesn't refine its search for the band edges."], "run_times": {"this_calculation": ["The learned potential PET-OMat, finite-difference Hessian to precondition DFT's relaxation, 6 runs (10 atoms): 9 to 11 s each on 4 vCPUs (AMD EPYC), summing to 62 s."]}}], "notes_on_the_results": {"notes": ["With 2% less and more volume (steps of 0.02 in ln V), and the shape and atoms relaxed, the pressure changes by +0.55 and −0.52 GPa, which is a bulk modulus of 26.6 GPa. Each 1% of volume changes a by −0.22%, b by 0.70% and c by 0.53%.", "The r²SCAN+rVV10 gap changes by −94 meV when squeezed and by +89 meV when stretched, so dE/d ln V is 4.57 eV and dE/dP is −171.9 meV per GPa.", "The least direct gap changes by −127 meV when squeezed and by +63 meV when stretched. Those make no single slope. The squeezed side alone gives a dE/d ln V of 6.34 eV and the stretched side 3.14, and neither counts as a result.", "The remaining notes are on the crystal's structure and ground state.", "The crystal lies 40 meV per atom above another structure of this formula, one from our own calculations in space group P2_1/c."]}, "run_times": {"this_property": ["Our DFT code, r²SCAN+rVV10 relaxation in a fixed cell, 6 runs (10 atoms, 128 k-points): from 18 s (3 steps) to 51 s (4 steps) on 16 vCPUs (Intel Xeon), summing to 3.5 min.", "Our DFT code, r²SCAN+rVV10 single point with band energies, 3 runs (10 atoms, 45 k-points): from 8 s (bands at 48 k-points) to 9 s (bands at 47 k-points) on 16 vCPUs (Intel Xeon), summing to 26 s.", "Together these used 62 vCPU-minutes."]}}